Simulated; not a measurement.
{"formula": "La2RuIr3P4", "space_group": "P-4m2", "property": "surface energy and work function", "of": {"face": "(0 0 1)", "terminations": ["half a plane of La, with Ir at 1.23 Å beneath it as cut", "half a plane of La, with P at 1.24 Å beneath it as cut"]}, "method": {"name": "r²SCAN on a slab", "program": "dft", "known_error": "In our r²SCAN tests, work functions were 0.2 eV too low on average and up to 0.7 (37 faces of 16 crystals), and five elements' mean surface energies within 21% of measurement; compounds' are untested."}, "notes": ["The surface stress is rough: in our test on one face of a metal, it went from 0.8 to 1.9 N/m with the mesh and the thickness.", "The cut leaves half of one plane on each side, and a face that ends in a whole plane can have very different values.", "The cut breaks 22.5 La–P (3.11 to 3.23 Å), 19.7 La–Ir (3.22 to 3.35 Å), 5.6 Ir–P (2.47 Å) and 5.6 La–Ru (3.26 Å) bonds per nm², for the two new faces together.", "The slab's two sides differ, so its energy and stress are their means, and any pair of numbers is in the order of the terminations.", "The slab is bare and stoichiometric. A learned potential (PET-OMat) chose its cut and starting positions, from which r²SCAN relaxed it, with its middle held. A reconstruction may have been missed, and no other thickness was tried.", "The values leave out spin–orbit coupling."], "values": {"mean_surface_energy_J_per_m2": 1.56, "work_function_eV": [1.93, 1.67], "mean_tensile_surface_stress_averaged_over_directions_N_per_m": 1.7, "outer_atoms_move_out_from_slab_middle_A": [{"La": -0.15}, {"La": -0.35}]}, "structure": {"cell": {"a": 4.215, "c": 9.563}, "sites": [["La", "2g", 0, 0.5, 0.2603], ["Ru", "1a", 0, 0, 0], ["Ir", "1b", 0.5, 0.5, 0], ["Ir", "2g", 0, 0.5, 0.6111], ["P", "1c", 0.5, 0.5, 0.5], ["P", "1d", 0, 0, 0.5], ["P", "2g", 0, 0.5, 0.8692]], "relaxed_in": "r²SCAN", "starting_structure": "a calculated one from the Alexandria database", "slab": {"atoms": 40, "thickness_A": 19.1, "surface_cell": {"a": 5.96, "b": 5.96, "gamma": 90.0}}}, "ground_state": {"method": "r²SCAN", "program": "dft", "energy_above_hull_meV_per_atom": 0, "magnetic_order": "none"}, "notes_on_the_results": {"notes": ["Another cut of this face gives 1.43 J/m², as the mean of its two sides."]}, "run_times": {"this_property": ["The learned potential PET-OMat, first guess at the structure, which DFT may not use (10 atoms): 9 s on 4 vCPUs (AMD EPYC).", "The learned potential PET-OMat, screening and relaxations of candidate slabs, 3 runs (at most 112 atoms): from 27 s (1 face) to 2.7 min (13 faces) on 16 vCPUs (Intel Xeon), summing to 3.8 min.", "r²SCAN relaxation in a fixed cell, 4 runs (cell with vacuum): from 32 s (20 atoms, 81 k-points, 5 steps) to 92 s (50 atoms, 28 k-points, 6 steps) on 16 vCPUs (AMD EPYC), summing to 4.0 min.", "r²SCAN single point, 8 runs: from 13 s (10 atoms, 1,183 k-points) to 90 s (10 atoms, 1,300 k-points) on 16 vCPUs, summing to 6.2 min.", "Together these used 3.7 vCPU-hours.", "These runs were for 4 cuts of its faces together."]}}